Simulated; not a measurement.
{"formula": "Pd4Zn3Si", "space_group": "I4/mmm", "property": "optical response and colour of a metal", "method": {"name": "r²SCAN", "program": "dft", "known_error": "In our tests on 21 metals, its reflectance near 633 nm missed the measured one by 4 percentage points in the median, but by 19 to 28 in copper, TiN and AuAl₂, and in an earlier test by 38 in VN."}, "notes": ["The spectrum is that of independent particles, without local fields or spin–orbit coupling. The free electrons' damping isn't calculated, but taken as 0.1 eV. The transitions between bands are smeared by 0.1 eV, and their lifetimes, which would smooth peaks and dips, are left out.", "A reflectance is a flat surface's at normal incidence, and the colour is that of its mirror reflection in daylight. They and ε are means over polarisations. The film is free-standing and has that mean ε, and the sunlight is AM1.5G. The sphere is far smaller than the wavelength, and a value for a range is a mean over photon energy.", "The lowest plasmon is taken as the first energy at which ε₁ rises through zero with an ε₂ under 2, or under 5 if that zero is sharp. The strongest peak of energy loss can lie far higher. Over 8 eV ε₁ often grazes zero, so the plasmon can be many eV wide, and another zero could have counted. Its energy hasn't been tested against measurement."], "values": {"unscreened_plasma_energy_of_free_electrons_eV": 6.92, "least_unscreened_plasma_energy_over_polarisations_eV": 6.57, "polarisation_of_plasmon_and_onset": "along c", "lowest_plasmon_eV": 16.21, "interband_onset_eV": null, "reflectance_percent": {"450 nm": 34, "550 nm": 52, "633 nm": 70, "650 nm": 73}, "permittivity_at_633_nm": {"ε1": -7.9, "ε2": 5.4}, "interband_ε2": {"0.5 eV": 58, "0.75 eV": 34, "1 eV": 15, "1.25 eV": 8.0, "1.5 eV": 5.2, "2 eV": 4.9, "3 eV": 7.8, "5 eV": 6.7}, "plasmonic_quality_−ε1/ε2_at_633_nm": 1.4, "colour_CIELAB": {"L*": 78, "a*": 8, "b*": 21, "C*": 22}, "sunlight_absorbed_by_an_opaque_piece_percent": 29, "daylight_through_a_10_nm_film_percent": 54, "width_of_hyperbolic_range_eV": 0.0, "absorption_of_a_small_sphere_in_water_um2_per_um3": {"400 to 700 nm": 32, "700 to 1350 nm": 2.9}, "mean_interband_ε2_from_800_to_2500_nm": 21}, "structure": {"cell": {"a": 4.173, "c": 12.73}, "sites": [["Pd", "8g", 0, 0.5, 0.1187], ["Zn", "2a", 0, 0, 0], ["Zn", "4e", 0, 0, 0.2481], ["Si", "2b", 0, 0, 0.5]], "relaxed_in": "r²SCAN", "starting_structure": "a calculated one from the Alexandria database"}, "ground_state": {"method": "r²SCAN", "program": "dft", "energy_above_hull_meV_per_atom": 35, "magnetic_order": "none"}, "notes_on_the_results": {"notes": ["The free electrons' plasma energy is 6.92 eV (6.6 across c and 7.6 along c). The plasmon is given for light polarised along c, where the crystal conducts best. That polarisation's ε₁ first rises through zero at 3.45 eV, but with an ε₂ of 6.8 that is too damped to count as a plasmon. The lowest zero that is sharp, or has little loss, is the plasmon at 16.21 eV.", "Up to 8 eV, the mean ε₂ of the transitions between bands has a local peak of 7.9 at 3.1 eV. For light polarised along c, the ε₂ of the transitions between bands is already over 1 at 0.3 eV, the lowest energy that is looked at, so no onset is given. A clear window, in which it stays under 1 just above the plasmon, is looked for only where the plasmon lies under 5 eV.", "At 633 nm, by axis, ε is −6.7 + 5.8i across c and −10 + 4.8i along c. Depending on the polarisation, it reflects 65% across c and 79% along c, a contrast of 13 points by the unrounded values.", "Between 0.5 and 5 eV, a small sphere of it in water absorbs with its most prominent peak at 2.35 eV, where its cross-section for each volume is 43 μm² per μm³ and ε is −4.4 + 5.4i for the polarisation that absorbs most. By 5 eV that cross-section has risen further, to 52. The sphere's plasmon needs ε₁ near −3.5 and a small ε₂.", "From 2.56 eV to 3.44 eV, ε₁ is negative for one polarisation and positive for another, and that is the widest of several such stretches. But to count as hyperbolic it has to be larger in size than ε₂ in both, and no such range is 0.05 eV wide. Within that stretch it comes nearest at 2.70 eV, where ε is 0.92 + 6.6i across c and −0.91 + 6.2i along c."]}, "run_times": {"this_property": ["r²SCAN single point with independent-particle optics (8 atoms, 576 k-points, 114 bands, k·p interpolation between the k-points): 75 s on 4 vCPUs (AMD EPYC)."]}}